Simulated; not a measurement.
{"formula": "Mn3Pt12In", "space_group": "P4/mmm", "property": "electric field gradients and quadrupole couplings", "method": {"name": "r²SCAN", "program": "dft", "known_error": "These runs use the DFT code's usual PAW data, as the ground state did."}, "notes": ["The gradients are for atoms at rest. Vzz is the tensor's principal value of largest size. A coupling is the size of eQVzz/h, for the isotope's tabulated quadrupole moment Q (Stone, IAEA, INDC(NDS)-0833, 2021). A site's number counts its element's sites in the structure's order.", "Spin–orbit coupling is left out, which can move the gradients at and beside Pt and In. In our tests it moved some heavy elements' by next to nothing, and Bi's in Bi₂Se₃ by over half.", "The gradients are those of the magnetic state, whose order, uneven filling of the orbitals or slight distortion can give a site a gradient or an asymmetry that the structure's symmetry forbids. Where it makes a site's atoms differ, the largest is given. An NQR line leaves out the hyperfine field of that order, which would split it.", "The remaining notes are on the crystal's structure and ground state.", "r²SCAN can give a metal moments that are too large, or that the real one lacks, and can choose the wrong order."], "caution": "Some of these results are doubtful; see the notes after them.", "values": {"sites": {"Mn1": {"Vzz_1e21_V_per_m2": 0.08, "asymmetry": 0.0, "isotope": "55Mn", "quadrupole_coupling_size_MHz": 0.656, "highest_NQR_line_MHz": 0.197}, "Mn2": {"Vzz_1e21_V_per_m2": -0.24, "asymmetry": 0.0, "isotope": "55Mn", "quadrupole_coupling_size_MHz": 1.92, "highest_NQR_line_MHz": 0.576}, "Pt1": {"Vzz_1e21_V_per_m2": -1.53, "asymmetry": 0.0, "Vzz_axis": "along c"}, "Pt2": {"Vzz_1e21_V_per_m2": -9.49, "asymmetry": 0.0, "Vzz_axis": "along c"}, "Pt3": {"Vzz_1e21_V_per_m2": -4.35, "asymmetry": 0.0, "Vzz_axis": "along c"}, "Pt4": {"Vzz_1e21_V_per_m2": -2.62, "asymmetry": 0.19, "Vzz_axis": "at right angles to c"}, "Pt5": {"Vzz_1e21_V_per_m2": -7.19, "asymmetry": 0.27, "Vzz_axis": "at right angles to c"}, "In": {"Vzz_1e21_V_per_m2": 1.52, "asymmetry": 0.0, "isotope": "115In", "quadrupole_coupling_size_MHz": 28.3, "highest_NQR_line_MHz": 4.71}}}, "structure": {"cell": {"a": 3.936, "c": 15.751}, "sites": [["Mn", "1a", 0, 0, 0], ["Mn", "2g", 0, 0, 0.2467], ["Pt", "1c", 0.5, 0.5, 0], ["Pt", "1d", 0.5, 0.5, 0.5], ["Pt", "2h", 0.5, 0.5, 0.2463], ["Pt", "4i", 0, 0.5, 0.1231], ["Pt", "4i", 0, 0.5, 0.3687], ["In", "1b", 0, 0, 0.5]], "relaxed_in": "r²SCAN", "starting_structure": "a calculated one from the Alexandria database"}, "ground_state": {"method": "r²SCAN", "program": "dft", "energy_above_hull_meV_per_atom": 3, "magnetic_order": "ferromagnetic"}, "notes_on_the_results": {"notes": ["At Pt1, a coarser mesh of k-points changes the gradient by 6%.", "By Löwdin's projections in the DFT code, Pt2's d orbitals hold 9.05 electrons, and dxy + dx²−y² − (dxz + dyz)/2 − dz² is +0.04, with z along the axis of Vzz; Pt3's d orbitals hold 9.00 electrons, and dxy + dx²−y² − (dxz + dyz)/2 − dz² is +0.10, with z along the axis of Vzz; Pt5's d orbitals hold 9.02 electrons, and dxy + dx²−y² − (dxz + dyz)/2 − dz² is +0.07, with z along the axis of Vzz. These counts move charge from anions to cations, so they compare only between sites with like neighbours, and to about 0.03 electron. A positive imbalance makes Vzz more positive, but uneven p orbitals, which aren't counted, often outweigh it.", "The gradient at Pt1, Pt2, Pt3, Pt4 and Pt5 is what is left of large parts that cancel.", "At Mn1, Mn2 and In, a coarser mesh of k-points may change the gradient by up to a quarter, or by 0.04 × 10²¹ V/m² where it is small.", "We haven't compared a gradient at Pt1, Pt2, Pt3, Pt4 and Pt5 with measurement, so the known error doesn't cover it."]}, "run_times": {"this_property": ["r²SCAN single point with electric field gradients (16 atoms, 768 k-points, spin-polarised): 2.0 min on 16 vCPUs (Intel Xeon).", "r²SCAN single point with electric field gradients on a coarser k-mesh as a check (16 atoms, 392 k-points, spin-polarised): 3.6 min on 4 vCPUs (Intel Xeon).", "r²SCAN single point (16 atoms, 1,152 k-points, spin-polarised): 4.8 min on 16 vCPUs (Intel Xeon).", "Together these used 2.0 vCPU-hours."]}}